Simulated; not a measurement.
{"formula": "KAuS2", "space_group": "P4/mbm", "property": "band gap", "method": {"name": "HSE06, without phonons or spin–orbit coupling, but for the values that name the coupling", "program": "dft", "known_error": "In our tests on 150 semiconductors to which it gave 1 to 4 eV, HSE06 missed the measured gap by 0.3 eV on average, and was up to about 1 eV too narrow in ionic ones."}, "notes": ["HSE06's band edges were sought on its k-mesh, at points where the ground state's bands lie at or near their edges, and where its own levels pointed to a narrower gap. So a place that symmetry doesn't fix is usually taken from those bands, and is only rough.", "The change that spin–orbit coupling makes to the gap is from HSE06 made self-consistent with it.", "Coordinates of k are in the reciprocal axes of the conventional cell."], "structure": {"cell": {"a": 7.405, "c": 3.501}, "sites": [["K", "2a", 0, 0, 0], ["Au", "2d", 0, 0.5, 0], ["S", "4h", 0.1517, 0.6517, 0.5]], "relaxed_in": "r²SCAN+rVV10", "starting_structure": "a calculated one, made by putting other elements into a structure from the Materials Project or the Crystallography Open Database and relaxing it with the learned potential PET-OMat"}, "values": {"band_gap_eV": 1.98, "gap_type": "indirect", "valence_top_at": "Γ", "conduction_bottom_at": "near k = (0.46, 0.46, 0.23)", "least_direct_gap_eV": 2.37, "least_direct_gap_at": "near k = (0, 0, 0.21)", "band_gap_with_spin_orbit_eV": 2.0, "least_direct_gap_with_spin_orbit_eV": 2.37}, "ground_state": {"method": "r²SCAN+rVV10", "program": "dft", "energy_above_hull_meV_per_atom": 0, "band_gap_eV": 1.2, "band_gap_with_spin_orbit_eV": 1.21, "magnetic_order": "none"}, "run_times": {"this_property": ["HSE06 single point with band energies, 2 runs (8 atoms): 8 s (45 k-points, bands at 2 k-points) and 18 s (108 k-points, bands at 6 k-points) on 16 vCPUs (AMD EPYC).", "HSE06+SOC single point with band energies (8 atoms, 45 k-points, bands at 2 k-points): 49 s on 16 vCPUs (AMD EPYC).", "Together these used 20 vCPU-minutes."]}}